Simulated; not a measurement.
{"material": "amorphous Zr₀.₇Mg₀.₃O₁.₇ on 4H-SiC", "family": "amorphous insulators on GaN and silicon carbide", "design": {"channel": "4H-SiC", "host": "Zr", "guest": "Mg", "share": 0.3, "nitrogen": 0}, "what": "one cell of amorphous Zr₀.₇Mg₀.₃O₁.₇", "formula": "Mg12Zr28O68", "method": "Quenched from the melt with the learned potential PET-MAD, which also gave the vibrations, and relaxed with its cell in r²SCAN (our DFT code). The gap with vibrations is from one snapshot, so its difference from the gap at rest is noisy. A gap is at Γ. It passes over one filled level for every 20 anions, and up to as many empty ones that are spread over fewer than ten atoms. The optical permittivity is from r²SCAN in VASP.", "check_against_measurements": {"summary": "Barriers for holes were compared with 18 photoemission values from three groups, mostly of simple oxides on GaN. A change of insulator within one group's values was 0.63 eV off, against 1.03 eV for predicting no change, but among the metal oxides alone it was hardly better than predicting no change. Barriers for electrons failed the same check (1.6 eV off, no better than no change), and oxynitrides, the interface's own dipole and the other properties are unchecked.", "properties": {"barrier for holes": {"bar": "missed, with an error in a change of 0.63 eV, where 0.5 was allowed and predicting no change gives 1.03", "least_change_taken_as_resolved": "0.65 eV"}}, "failed": {"barrier for electrons": "an error in a change of 1.63 eV, against a bar of 0.50 and 1.60 for predicting no change"}}, "known_limit": "Against 12 measured cases on GaN and SiC, ten of this method's conduction edges were within about 0.8 eV, as often high as low. MgO's was about 3 eV too low, and that of an oxide of Al and Ti 1.5 eV too high. So a change in the barrier for electrons between insulators was no better than predicting none.", "caveats": ["By our own rule, a cell is partly crystallised if its cations' strongest Bragg peak is over half a perfect crystal's. Glassy ones have 0.15 to 0.4 of it, and some lie between.", "The hybrid's gaps of these glasses can miss those of real films by about 2 eV either way. Silica's is 9.9 eV against a measured 8.9 (Afanas'ev and Stesmans, 2000), and MgO's barriers on GaN are 2.3 eV for holes and 0.1 for electrons, against a measured 1.2 and 2.8 (Supardan and colleagues, 2019)."], "quench_ps": 13.8, "partly_crystallised": false, "density_g_cm3": 4.923, "optical_permittivity_zz": 4.231, "gap_ev": {"r2scan": 4.175, "hse06": 5.254, "dielectric_dependent_pbe0": 5.891, "dielectric_dependent_pbe0_with_vibrations": 5.817}, "cations": {"Mg": {"anions_around": 5.25, "median_bond_angstrom": 2.046}, "Zr": {"anions_around": 6.607, "median_bond_angstrom": 2.131}}, "largest_force_left_ev_angstrom": 0.049, "structure_from_learned_potential": {"lattice_angstrom": [[10.998, 0.0, 0.0], [0.0, 10.998, 0.0], [0.0, 0.0, 10.998]], "sites_fractional": [["Zr", 0.0201, 0.6797, 0.212], ["O", 0.1583, 0.5688, 0.2623], ["O", 0.1707, 0.76, 0.5285], ["Zr", 0.1433, 0.9399, 0.1945], ["Mg", 0.8876, 0.3274, 0.582], ["Zr", 0.8577, 0.749, 0.9861], ["O", 0.8868, 0.5852, 0.8342], ["Zr", 0.9904, 0.8104, 0.4914], ["Zr", 0.2291, 0.3323, 0.5144], ["O", 0.6464, 0.6865, 0.3544], ["Mg", 0.5662, 0.3619, 0.5763], ["O", 0.9902, 0.7531, 0.6727], ["O", 0.3424, 0.9349, 0.5802], ["Mg", 0.3206, 0.6468, 0.1887], ["Zr", 0.7014, 0.7154, 0.6989], ["Mg", 0.3864, 0.131, 0.0757], ["Zr", 0.6234, 0.9357, 0.9051], ["O", 0.4481, 0.1229, 0.2687], ["Zr", 0.3111, 0.5112, 0.7218], ["O", 0.1412, 0.5427, 0.8187], ["O", 0.9691, 0.8619, 0.1352], ["O", 0.871, 0.9288, 0.3976], ["O", 0.439, 0.4468, 0.8302], ["Zr", 0.8395, 0.9935, 0.1902], ["O", 0.47, 0.9891, 0.7889], ["O", 0.6634, 0.2711, 0.1487], ["Mg", 0.1764, 0.6091, 0.4324], ["O", 0.6773, 0.9191, 0.2584], ["O", 0.379, 0.6583, 0.6246], ["O", 0.2117, 0.0754, 0.7396], ["O", 0.2279, 0.8393, 0.8135], ["O", 0.3224, 0.8867, 0.2296], ["O", 0.9181, 0.303, 0.4034], ["O", 0.8147, 0.3721, 0.9481], ["Zr", 0.8393, 0.2965, 0.235], ["O", 0.8707, 0.5074, 0.5828], ["O", 0.4897, 0.9118, 0.3926], ["O", 0.0006, 0.3576, 0.1395], ["O", 0.0981, 0.2854, 0.9379], ["Zr", 0.5206, 0.328, 0.2443], ["O", 0.5212, 0.1951, 0.6442], ["O", 0.6409, 0.5182, 0.5251], ["O", 0.8659, 0.1498, 0.0877], ["Zr", 0.1815, 0.6854, 0.9441], ["Zr", 0.9488, 0.1125, 0.4356], ["O", 0.691, 0.1032, 0.8579], ["O", 0.7531, 0.4642, 0.2764], ["Zr", 0.4884, 0.6055, 0.4703], ["O", 0.965, 0.6391, 0.3943], ["Mg", 0.2015, 0.0592, 0.5566], ["O", 0.1007, 0.8141, 0.3275], ["O", 0.3451, 0.6785, 0.3717], ["Mg", 0.7756, 0.4422, 0.7863], ["O", 0.3542, 0.6615, 0.8561], ["O", 0.0877, 0.2156, 0.5611], ["Zr", 0.6807, 0.8655, 0.437], ["O", 0.2026, 0.3216, 0.3399], ["O", 0.3593, 0.3065, 0.1527], ["O", 0.6469, 0.0205, 0.5386], ["O", 0.2557, 0.3134, 0.7176], ["O", 0.0206, 0.8013, 0.9043], ["O", 0.014, 0.6042, 0.0344], ["Zr", 0.5006, 0.8968, 0.1993], ["O", 0.4957, 0.7216, 0.1411], ["O", 0.2679, 0.5301, 0.0471], ["O", 0.0133, 0.0722, 0.2499], ["O", 0.5679, 0.269, 0.4162], ["O", 0.7994, 0.7466, 0.5332], ["Zr", 0.3804, 0.1558, 0.7615], ["Zr", 0.5276, 0.5967, 0.9101], ["Zr", 0.0825, 0.2177, 0.7678], ["Zr", 0.4934, 0.1041, 0.4538], ["O", 0.5406, 0.4827, 0.0596], ["O", 0.7991, 0.1328, 0.3181], ["Mg", 0.2685, 0.1661, 0.2861], ["Zr", 0.2923, 0.8533, 0.4208], ["O", 0.6432, 0.5599, 0.7712], ["Mg", 0.0484, 0.1829, 0.0818], ["O", 0.3327, 0.1759, 0.5083], ["Mg", 0.7353, 0.2198, 0.9904], ["O", 0.508, 0.992, 0.0437], ["O", 0.551, 0.7762, 0.822], ["O", 0.8297, 0.6725, 0.1711], ["Mg", 0.1873, 0.414, 0.1842], ["Zr", 0.6998, 0.1393, 0.6775], ["O", 0.2054, 0.019, 0.3765], ["Zr", 0.39, 0.822, 0.7245], ["O", 0.2113, 0.0975, 0.1181], ["O", 0.9927, 0.0686, 0.8266], ["O", 0.1535, 0.4994, 0.5744], ["O", 0.3975, 0.4413, 0.5506], ["O", 0.72, 0.3191, 0.6704], ["O", 0.6863, 0.6615, 0.9949], ["O", 0.7576, 0.908, 0.0341], ["Zr", 0.6445, 0.6018, 0.1723], ["O", 0.0409, 0.9722, 0.5738], ["O", 0.8595, 0.1444, 0.5935], ["O", 0.4013, 0.2162, 0.9233], ["Zr", 0.9822, 0.4337, 0.9537], ["Zr", 0.006, 0.5716, 0.6896], ["Mg", 0.3805, 0.3888, 0.9938], ["O", 0.502, 0.5034, 0.2995], ["O", 0.9693, 0.3703, 0.7489], ["O", 0.7728, 0.8375, 0.8122], ["Zr", 0.7898, 0.571, 0.4261], ["O", 0.5731, 0.7693, 0.5768], ["O", 0.1834, 0.7627, 0.1072], ["Zr", 0.0654, 0.9154, 0.7641]]}, "structure_after_r2scan": {"lattice_angstrom": [[10.974, -0.06, 0.116], [-0.06, 10.928, -0.132], [0.116, -0.132, 11.067]], "sites_fractional": [["Zr", 0.017, 0.6812, 0.2108], ["O", 0.1562, 0.5746, 0.2592], ["O", 0.1658, 0.7585, 0.5241], ["Zr", 0.1449, 0.9403, 0.1975], ["Mg", 0.8854, 0.3303, 0.584], ["Zr", 0.8573, 0.7452, 0.985], ["O", 0.8888, 0.5832, 0.842], ["Zr", 0.9849, 0.8103, 0.4915], ["Zr", 0.2303, 0.3338, 0.5151], ["O", 0.6463, 0.6838, 0.3558], ["Mg", 0.5668, 0.3652, 0.5793], ["O", 0.9861, 0.7519, 0.6709], ["O", 0.3401, 0.936, 0.5793], ["Mg", 0.317, 0.6566, 0.1858], ["Zr", 0.6925, 0.7111, 0.6955], ["Mg", 0.3886, 0.1283, 0.0704], ["Zr", 0.6287, 0.9347, 0.9028], ["O", 0.4524, 0.1189, 0.2678], ["Zr", 0.3118, 0.5097, 0.7256], ["O", 0.1407, 0.5425, 0.8197], ["O", 0.9691, 0.8608, 0.136], ["O", 0.8676, 0.9291, 0.3991], ["O", 0.4378, 0.448, 0.8324], ["Zr", 0.8404, 0.9922, 0.1903], ["O", 0.4744, 0.9916, 0.7847], ["O", 0.6685, 0.2666, 0.1499], ["Mg", 0.172, 0.6046, 0.4307], ["O", 0.6786, 0.9139, 0.2571], ["O", 0.3736, 0.6568, 0.6244], ["O", 0.2083, 0.0746, 0.7372], ["O", 0.2274, 0.8402, 0.8097], ["O", 0.323, 0.879, 0.2304], ["O", 0.9185, 0.3049, 0.4054], ["O", 0.8193, 0.3699, 0.9526], ["Zr", 0.8445, 0.2959, 0.2371], ["O", 0.8709, 0.5114, 0.5842], ["O", 0.4893, 0.9117, 0.3913], ["O", 0.007, 0.3577, 0.1399], ["O", 0.0988, 0.283, 0.9329], ["Zr", 0.5252, 0.3226, 0.2457], ["O", 0.5182, 0.1979, 0.643], ["O", 0.6379, 0.5278, 0.536], ["O", 0.8724, 0.1477, 0.0896], ["Zr", 0.1804, 0.6911, 0.9407], ["Zr", 0.9471, 0.1123, 0.4356], ["O", 0.6944, 0.1038, 0.8568], ["O", 0.7558, 0.4627, 0.2777], ["Zr", 0.4842, 0.6037, 0.4686], ["O", 0.9596, 0.6384, 0.3901], ["Mg", 0.2001, 0.0607, 0.554], ["O", 0.0954, 0.8171, 0.3278], ["O", 0.3447, 0.6762, 0.3715], ["Mg", 0.7722, 0.4422, 0.798], ["O", 0.3527, 0.6646, 0.8562], ["O", 0.0877, 0.2145, 0.5586], ["Zr", 0.6781, 0.8651, 0.4368], ["O", 0.2096, 0.3293, 0.3409], ["O", 0.3656, 0.3017, 0.1531], ["O", 0.6456, 0.0234, 0.5368], ["O", 0.2548, 0.3132, 0.716], ["O", 0.021, 0.8014, 0.9019], ["O", 0.0179, 0.6049, 0.0341], ["Zr", 0.5017, 0.8999, 0.199], ["O", 0.4966, 0.7204, 0.1402], ["O", 0.2755, 0.5301, 0.048], ["O", 0.015, 0.074, 0.2524], ["O", 0.5711, 0.2696, 0.417], ["O", 0.795, 0.748, 0.5327], ["Zr", 0.3779, 0.1547, 0.7599], ["Zr", 0.5225, 0.6001, 0.9188], ["Zr", 0.0779, 0.2161, 0.7631], ["Zr", 0.4943, 0.1049, 0.4536], ["O", 0.545, 0.4801, 0.059], ["O", 0.7985, 0.1328, 0.3188], ["Mg", 0.2728, 0.1689, 0.2861], ["Zr", 0.2898, 0.8525, 0.4204], ["O", 0.6424, 0.5603, 0.7804], ["Mg", 0.0539, 0.1826, 0.0784], ["O", 0.3325, 0.1772, 0.5034], ["Mg", 0.7442, 0.2142, 0.9924], ["O", 0.5093, 0.9895, 0.0422], ["O", 0.5481, 0.7767, 0.8229], ["O", 0.8288, 0.6697, 0.1665], ["Mg", 0.1909, 0.4176, 0.1848], ["Zr", 0.6956, 0.141, 0.6785], ["O", 0.2078, 0.02, 0.3746], ["Zr", 0.3926, 0.8228, 0.7211], ["O", 0.2143, 0.0958, 0.1178], ["O", 0.9881, 0.0675, 0.8233], ["O", 0.152, 0.4999, 0.5756], ["O", 0.3981, 0.4398, 0.5508], ["O", 0.7174, 0.3225, 0.6741], ["O", 0.6839, 0.6648, 0.9969], ["O", 0.7606, 0.9101, 0.0309], ["Zr", 0.6455, 0.6009, 0.1729], ["O", 0.0387, 0.9722, 0.5726], ["O", 0.8569, 0.147, 0.5946], ["O", 0.3998, 0.2145, 0.921], ["Zr", 0.9866, 0.4333, 0.9536], ["Zr", 0.0051, 0.5714, 0.6927], ["Mg", 0.3846, 0.3866, 0.9966], ["O", 0.5061, 0.4985, 0.3035], ["O", 0.9683, 0.3707, 0.7482], ["O", 0.7713, 0.8317, 0.8081], ["Zr", 0.7876, 0.5693, 0.4292], ["O", 0.5662, 0.7743, 0.5787], ["O", 0.1832, 0.7666, 0.1039], ["Zr", 0.0648, 0.914, 0.7615]]}, "run_times": ["r²SCAN and HSE06 on the channel's crystal in our DFT code (8 atoms): 8 s on 16 vCPUs (Intel Xeon).", "melt, quench and vibrations of the glass with PET-MAD, 6 runs (108 atoms): 1,157 to 1,258 s each on 4 vCPUs (Intel Xeon).", "r²SCAN relaxation of the glass in our DFT code, 6 runs (108 atoms): 94 to 515 s each on 16 vCPUs (AMD EPYC, Intel Xeon).", "levels of the glass in our DFT code, once with HSE06 and twice with dielectric-dependent PBE0, 6 runs (108 atoms): 250 to 481 s each on 16 vCPUs (AMD EPYC).", "melt and quench of the insulator on the channel with PET-MAD, 10 runs (280 atoms): 632 to 1,877 s each on 16 vCPUs (AMD EPYC, Intel Xeon).", "r²SCAN relaxation of the stack in our DFT code, 10 runs (376 atoms): 176 to 537 s each on 16 vCPUs (AMD EPYC, Intel Xeon)."]}